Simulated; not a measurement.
{"property": "formation energy and charge levels of a defect in a 2D semiconductor or insulator", "host": "monolayer WSi₂N₄ (MoSi₂N₄ type (α₁))", "formula": "WSi2N4", "defect": "an adatom of Au", "symbol": "Au_ad", "series": ["Adatoms on monolayer WSi₂N₄, with what is put in changing", "Monolayers with Au as an adatom, with the host changing"], "method": "Plane-wave PAW DFT in our DFT code, on a free-standing monolayer that repeats only in its plane, with no symmetry and no vibrations. r²SCAN+rVV10 made 87 rough relaxations in a cell of 112 sites at one k-point, from different sites, remade bonds, random moves and net spins, and from the lowest neutral shapes among 120 relaxations in the learned potential PET-MAD and in another. r²SCAN+rVV10 relaxed the lowest few at each charge in the main cell of 252 sites at Γ, and HSE06, which has no dispersion here, relaxed the lowest few of those, and each charge's shape at the next. r²SCAN+rVV10 also tried HSE06's lowest. rev-vdW-DF2 relaxed only r²SCAN+rVV10's lowest, or failing that HSE06's. Each of these three functionals has its own lattice, which is held. Forces were brought under 0.025 eV/Å. The charges from −2 to +2 were tried. The screened hybrid is a single point on HSE06's structure. It is r²SCAN with a share of exact exchange that follows the sheet's calculated screening, from 11% at short range to 100% at long range. Spin–orbit coupling is only in the values that name it, which are single points with any moment along the normal. Each listed charge's lowest state in the main cell was tested by our DFT code's search for lower electronic states. A charged cell is corrected to a lone defect by our own form of the dielectric-slab correction (after Komsa and others, Phys. Rev. X 4, 031044), with r²SCAN+rVV10's static polarisabilities and the far atoms' potentials.", "lab_check_and_known_error": "This kind missed its lab check for levels, sites and ionisation energies, and passed it for the type of doping. The levels were measured by tunnelling in Mo and W dichalcogenides on substrates, while these sheets are free, and are themselves uncertain by 0.1 to 0.35 eV. With spin–orbit shifts added, HSE06's one-electron levels missed 21 measured depths by 0.30 eV on average (14% of the gap, against a mark of 10%), mostly by being shallower, and ordered 87% of clearly different pairs rightly. Its charge transition levels missed 12 by 0.29 eV (15%), the screened hybrid's by 0.27 (14%), and both ordered only 55% rightly. HSE06 had the measured type of doping in 24 of 26 cases, and the site, shape or spin in 10 of 14, some of them measured on thicker crystals, and two hosts' ionisation energies missed by 3% on average. Before doubtful measurements were set aside those were 25 of 29, 10 of 15 and, for three hosts, 6%. No formation energy was checked against a measurement. In r²SCAN+rVV10, and mostly in Mo and W dichalcogenides, a cell about twice as large moved formation energies and levels by 0.02 eV on average (under 1% of the mean energy or gap), though a shallow carrier's can move by 0.2. In that functional VASP repeated 49 formation energies to 0.02 eV on average (0.7% of their mean size), and 99 levels to under 0.01 eV (0.3% of the gap). In 59 cases from across this kind, a search with three times the starts found an HSE06 state that was over 0.1 eV lower (4% of a typical gap) at 10 of 195 charges, by up to 0.85 eV, though at none in a Mo or W dichalcogenide.", "definitions": "A defect counts as named while its guests stay near their sites and no other atom leaves its own by most of a bond. Other defects of the same atoms, such as swaps, weren't searched in full. Charge transition levels are thermodynamic, between the lowest shapes and spins found at each charge, and include the weakly screened energy of charging a sheet in vacuum. Of the band gaps, only the screened hybrid's and G₀W₀'s have that energy too, so a level just beyond another method's edge (a negative depth) can be inside a free sheet's gap. The screened hybrid's depths can be a few tenths of an eV too large, as its gap is mostly wider than G₀W₀'s and lacks spin–orbit coupling. A substrate or a dielectric would narrow the gap, and make donors and acceptors shallower. A carrier spreads over the cell if its mean weight on the outer half of the atoms is over 60% of that on all. A charge that is only such a carrier isn't counted, and a method that doesn't hold a charge has no value for its levels. A defect that is positive at mid-gap acts as a donor, and one that is negative as an acceptor, while a neutral one may still be a deep trap. There two charges are given where a level lies within 0.1 eV, and a neutral defect's spread carrier counts as given up. The screening length is 2π times the in-plane polarisability. One-electron levels are Kohn–Sham eigenvalues above that method's valence band, aligned by the far atoms with no charge correction. They're among the ten bands on either side of the last filled one, less those that spread over the cell. Without spin or spin–orbit coupling each holds two electrons. HSE06's solid reservoirs have r²SCAN+rVV10's cells, which are scaled to its own minimum unless they hold layers, chains or molecules. In a limit that is rich in one of the host's elements, the monolayer sets the other's, and no further compound is considered. A method in which the monolayer is unstable against its elements has no such limits. Heights count from the bent sheet, and nearest atoms are in Å from the defect's middle, with z along the normal. Moments are Hirshfeld's. A small v is a vacancy.", "notes": ["At the charge +2, r²SCAN+rVV10 didn't hold a further hole at the defect.", "In r²SCAN+rVV10 the level to the charge -2 lies well inside the conduction band, and isn't listed.", "In the screened hybrid the charge +1 is stable over less than 0.15 eV, which is within the method's error."], "host_values": {"lattice_constants_Å": {"HSE06": [2.889], "r²SCAN+rVV10": [2.892], "rev-vdW-DF2": [2.907]}, "bonds_in_HSE06_Å": {"Si–N": [1.73, 1.74], "W–N": [2.08]}, "band_gap_eV": {"HSE06": 2.64, "screened hybrid": 3.26, "r²SCAN+rVV10": 2.24, "rev-vdW-DF2": 2.08, "r²SCAN+rVV10 with spin–orbit coupling": 2.23, "G₀W₀ from r²SCAN, on HSE06's structure": 3.07}, "valence_band_from_the_vacuum_eV": {"HSE06": -5.48, "screened hybrid": -5.79, "r²SCAN+rVV10": -5.22, "rev-vdW-DF2": -5.35, "r²SCAN+rVV10 with spin–orbit coupling": -5.22}, "static_screening_length_in_r²SCAN+rVV10_Å": 46.8, "formation_energy_eV_per_formula_unit": {"HSE06": -7.08, "r²SCAN+rVV10": -7.95, "rev-vdW-DF2": -7.24}}, "formation_energy_when_neutral_eV": {"from fcc Au": {"HSE06": 2.86, "r²SCAN+rVV10": 3.22, "rev-vdW-DF2": 2.94}}, "energy_released_as_the_free_neutral_atom_joins_the_sheet_eV": {"HSE06": 0.06, "r²SCAN+rVV10": 0.6, "rev-vdW-DF2": 0.43}, "charge_with_the_Fermi_level_at_mid_gap": {"HSE06": "0 or -1", "screened hybrid": "-1", "r²SCAN+rVV10": "-1", "rev-vdW-DF2": "-1"}, "charges_stable_within_the_gap": {"HSE06": [0, -1], "screened hybrid": [1, 0, -1]}, "charge_transition_levels": [{"transition": "(+1/0)", "from_the_vacuum_eV": {"HSE06": -5.64, "screened hybrid": -5.67, "r²SCAN+rVV10": -5.57, "rev-vdW-DF2": -5.58, "r²SCAN+rVV10 with spin–orbit coupling": -5.57}, "above_the_valence_band_eV": {"HSE06": -0.16, "screened hybrid": 0.12, "r²SCAN+rVV10": -0.36, "rev-vdW-DF2": -0.23, "r²SCAN+rVV10 with spin–orbit coupling": -0.35}, "below_the_conduction_band_eV": {"HSE06": 2.8, "screened hybrid": 3.14, "r²SCAN+rVV10": 2.6, "rev-vdW-DF2": 2.31, "r²SCAN+rVV10 with spin–orbit coupling": 2.58}}, {"transition": "(0/-1)", "from_the_vacuum_eV": {"HSE06": -4.19, "screened hybrid": -4.29, "r²SCAN+rVV10": -4.32, "rev-vdW-DF2": -4.63, "r²SCAN+rVV10 with spin–orbit coupling": -4.31}, "above_the_valence_band_eV": {"HSE06": 1.29, "screened hybrid": 1.5, "r²SCAN+rVV10": 0.9, "rev-vdW-DF2": 0.71, "r²SCAN+rVV10 with spin–orbit coupling": 0.91}, "below_the_conduction_band_eV": {"HSE06": 1.35, "screened hybrid": 1.76, "r²SCAN+rVV10": 1.35, "rev-vdW-DF2": 1.36, "r²SCAN+rVV10 with spin–orbit coupling": 1.32}}], "agreement_of_the_methods": "HSE06, r²SCAN+rVV10 and rev-vdW-DF2 agree on the sign of the formation energy from the elements, and span 0.36 eV, or 11% of the largest. HSE06, screened hybrid, r²SCAN+rVV10 and rev-vdW-DF2 agree on its charge at mid-gap, though a level lies close to there. From the vacuum, the 4 functionals' (+1/0) levels span 0.10 eV, or 4% of HSE06's gap. From the vacuum, the 4 functionals' (0/-1) levels span 0.44 eV, or 17% of HSE06's gap.", "states": [{"charge": 1, "method": "HSE06", "net_spin_μB": 0, "structure": "One Au lies 2.14 Å beyond the sheet's outer plane of atoms, in line with a site of N along the normal, with 1 N at 2.09 Å.", "Bader_charges_e": ["Au +0.48"], "one_electron_levels_in_the_gap_eV": {"HSE06": ["0.39: empty, 76% on Au, 18% on N"], "r²SCAN+rVV10 with spin–orbit coupling": ["0.16 (×2): empty"]}, "charge_correction_eV": 1.36, "nearest_atoms": ["Au 0.00 0.00 5.60", "N 0.00 0.00 3.51", "Si -1.49 0.86 2.95", "Si 0.00 -1.72 2.95", "Si 1.49 0.86 2.95"], "next_states_found": [{"higher_by_eV": {"HSE06": 0.47}, "net_spin_μB": 0, "structure": "One Si lies 1.14 Å outwards from a site of Si, with 3 N at 1.77 Å and 1 Au at 2.26 Å. From it, that site's other neighbours are 1 N at 3.01 Å. One Au lies 2.91 Å beyond the sheet's outer plane of atoms, in line with a site of Si along the normal, with 1 Si at 2.26 Å."}]}, {"charge": 0, "method": "HSE06", "net_spin_μB": 1, "structure": "One Au lies 2.60 Å beyond the sheet's outer plane of atoms, in line with a site of N along the normal, with 1 N at 2.60 Å.", "largest_moments_μB": ["Au 0.85", "N 0.08"], "Bader_charges_e": ["Au -0.07"], "one_electron_levels_in_the_gap_eV": {"HSE06": ["0.15: up, filled, 68% on Au, 18% on N, 11% on W", "1.88: down, empty, 81% on Au, 15% on N"], "r²SCAN+rVV10 with spin–orbit coupling": ["0.25: filled", "1.70: empty"]}, "nearest_atoms": ["Au 0.00 0.00 6.07", "N 0.00 0.00 3.47", "Si 0.00 -1.68 2.98", "Si -1.45 0.84 2.98", "Si 1.46 0.84 2.98"], "next_states_found": [{"higher_by_eV": {"HSE06": 0.49}, "net_spin_μB": 1, "structure": "One Si lies 1.10 Å outwards from a site of Si, with 3 N at 1.76 Å and 1 Au at 2.28 Å. From it, that site's other neighbours are 1 N at 2.96 Å. One Au lies 2.89 Å beyond the sheet's outer plane of atoms, in line with a site of Si along the normal, with 1 Si at 2.28 Å."}]}, {"charge": -1, "method": "HSE06", "net_spin_μB": 0, "structure": "One Si lies 1.02 Å outwards from a site of Si, with 3 N at 1.75 Å and 1 Au at 2.30 Å. From it, that site's other neighbours are 1 N at 2.82 Å. One Au lies 2.83 Å beyond the sheet's outer plane of atoms, in line with a site of Si along the normal, with 1 Si at 2.30 Å.", "Bader_charges_e": ["Si +3.01", "Au -0.68"], "one_electron_levels_in_the_gap_eV": {"HSE06": ["0.27: filled, 51% on W, 42% on N, 6% on Si", "2.62: empty, 61% on Au, 23% on Si, 14% on N"], "r²SCAN+rVV10 with spin–orbit coupling": ["0.28 (×2): filled", "2.22 (×2): empty"]}, "charge_correction_eV": 1.15, "nearest_atoms": ["Si 0.00 0.00 4.00", "Au 0.00 0.00 6.30", "N -1.47 -0.85 3.54", "N 1.46 -0.85 3.54", "N 0.00 1.69 3.54", "N 0.00 0.00 1.18", "Si 2.86 0.00 2.97", "Si 1.43 2.48 2.97", "Si -2.87 0.00 2.97", "Si -1.43 -2.48 2.97", "Si -1.43 2.48 2.97", "Si 1.43 -2.48 2.97"]}], "lowest_neutral_shapes_of_the_search": [{"method": "r²SCAN+rVV10, roughly, in the small cell", "above_the_lowest_eV": 0.0, "net_spin_μB": 1, "structure": "One Au lies 2.31 Å beyond the sheet's outer plane of atoms, in line with a site of N along the normal, with 1 N at 2.32 Å."}, {"method": "r²SCAN+rVV10, roughly, in the small cell", "above_the_lowest_eV": 0.32, "net_spin_μB": 1, "structure": "One Si lies 1.09 Å outwards from a site of Si, with 3 N at 1.76 Å and 1 Au at 2.25 Å. From it, that site's other neighbours are 1 N at 2.93 Å. One Au lies 2.85 Å beyond the sheet's outer plane of atoms, in line with a site of Si along the normal, with 1 Si at 2.25 Å."}], "run_times": ["r²SCAN+rVV10 single point in our DFT code (112 atoms): 21 s on 4 vCPUs (AMD EPYC).", "r²SCAN+rVV10 rough relaxations of the search, up to eight in turn, in our DFT code, 17 runs (113 atoms): 53 to 9,049 s each on 4 vCPUs (AMD EPYC 9755).", "relaxations with a learned potential, and not DFT (113 atoms): 7 s on one shared H100.", "relaxations with the learned potential PET-MAD, and not DFT (113 atoms): 216 s on 16 vCPUs (Intel Xeon).", "r²SCAN+rVV10 single point in our DFT code, 5 runs (252 to 253 atoms): 49 to 254 s each on 16 vCPUs (AMD EPYC, AMD EPYC 9755, Intel Xeon 6975P-C).", "r²SCAN+rVV10 relaxation in our DFT code, 8 runs (253 atoms): 177 to 382 s each on 16 vCPUs (AMD EPYC 9755, Intel Xeon 6975P-C).", "HSE06 single point in our DFT code (252 atoms): 15 s on one H200.", "HSE06 relaxation in our DFT code, 9 runs (253 atoms): 15 to 51 s each on one H100.", "r²SCAN+rVV10 relaxation in our DFT code, in which at least one calculation stopped for want of memory (253 atoms): 3,343 s on 16 vCPUs (AMD EPYC 9755).", "r²SCAN+rVV10 relaxation in our DFT code (253 atoms): 110 s on one H100.", "HSE06 search for a lower electronic state in our DFT code, 3 runs (253 atoms): 50 to 84 s each on one H100.", "r²SCAN+rVV10 search for a lower electronic state in our DFT code, 4 runs (253 atoms): 407 to 1,452 s each on 16 vCPUs (AMD EPYC 9755, Intel Xeon 6975P-C).", "screened hybrid single point in our DFT code (252 atoms): 31 s on one H200.", "screened hybrid single point with a search for a lower electronic state in our DFT code, 3 runs (253 atoms): 60 to 140 s each on one H100.", "rev-vdW-DF2 single point in our DFT code (252 atoms): 57 s on 16 vCPUs (AMD EPYC).", "rev-vdW-DF2 relaxation with a search for a lower electronic state in our DFT code, 3 runs (253 atoms): 144 to 405 s each on 16 vCPUs (AMD EPYC 9755, Intel Xeon 6975P-C).", "r²SCAN+rVV10 spin–orbit single point in our DFT code (252 atoms): 18 s on one H200.", "r²SCAN+rVV10 spin–orbit single point with a search for a lower electronic state in our DFT code, 3 runs (253 atoms): 30 to 44 s each on one H100."]}